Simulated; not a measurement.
{"formula": "Ba2Mn2As2O", "space_group": "C2/m", "property": "magnetic ordering temperature, exchange couplings and magnons", "method": {"name": "r²SCAN fit to collinear orders' energies, with a classical Monte Carlo", "program": "The DFT code and UppASD 6.0.2", "known_error": "On insulators in our tests, it came within a quarter of the measured ordering temperature for 8 of 17, and was mostly too high."}, "notes": ["These values belong to the calculated collinear order, which may well not be the real one, and another order would have others.", "The couplings are from the energies of collinear orders, with the relaxed crystal held. 20 runs were made, in cells of up to 28 atoms. The k-meshes have 18 to 60 points.", "The model leaves out anisotropy, which can hold a collinear order against a small gain.", "The Curie–Weiss temperature is much rougher than an ordering temperature, and can have the wrong sign where couplings compete.", "A coupling's neighbours are the number of such pairs that an atom of its first site has, on average.", "With the same couplings, quantum spins S would have mean-field and Curie–Weiss temperatures (S + 1)/S times as large as these classical ones.", "For Cr, Mn, Fe and Ni, r²SCAN's couplings are about 1.2 to 2.2 times too strong (judging by Alaei et al., arXiv:2504.15764). Classical spins order too low, which partly hides that in the temperature.", "The remaining notes are on the crystal's structure and ground state.", "r²SCAN can choose the wrong magnetic order, or give one to a crystal that really has none."], "caution": "Some of these results are doubtful; see the notes after them.", "structure": {"cell": {"a": 12.037, "b": 4.199, "c": 7.53, "beta": 121.79}, "sites": [["Ba", "4i", 0.4509, 0, 0.7035], ["Mn", "4i", 0.1865, 0, 0.0678], ["As", "4i", 0.1895, 0, 0.7304], ["O", "2a", 0, 0, 0]], "relaxed_in": "r²SCAN", "starting_structure": "a calculated one from the Materials Project"}, "values": {"neel_temperature_K": null, "mean_field_temperature_K": null, "curie_weiss_temperature_K": -1640, "model_keeps_the_order": false, "magnon_bandwidth_meV": null, "mean_spins_with_what_they_induce_μB": {"Mn": 5.0}, "chief_couplings": [{"pair": "Mn–Mn", "distance_Å": 3.07, "neighbours": 2, "spins": "opposed", "J_meV": -126.2}, {"pair": "Mn–Mn", "distance_Å": 4.05, "neighbours": 1, "spins": "opposed", "J_meV": -54.8}, {"pair": "Mn–Mn", "distance_Å": 4.2, "neighbours": 2, "spins": "parallel", "J_meV": -34.9}, {"pair": "Mn–Mn", "distance_Å": 6.22, "neighbours": 2, "spins": "opposed", "J_meV": -3.5}, {"pair": "Mn–Mn", "distance_Å": 6.37, "neighbours": 4, "spins": "parallel", "J_meV": -2.1}, {"pair": "Mn–Mn", "distance_Å": 6.9, "neighbours": 1, "spins": "opposed", "J_meV": -11.4}, {"pair": "Mn–Mn", "distance_Å": 7.04, "neighbours": 4, "spins": "parallel", "J_meV": -2.9}, {"pair": "Mn–Mn", "distance_Å": 7.27, "neighbours": 1, "spins": "opposed", "J_meV": -7.5}]}, "ground_state": {"method": "r²SCAN", "program": "dft", "energy_above_hull_meV_per_atom": 0, "magnetic_order": "antiferromagnetic"}, "notes_on_the_results": {"notes": ["They are fitted to E = −Σ J e·e over pairs of unit vectors, so a positive J favours parallel spins. There are 10 couplings, out to 7.3 Å, which take in those of longer bonds. Of the couplings, 2 are too small to tell from none, and taken as none. The fit misses the energies by 3.4 meV per spin, where those energies span 340 meV per spin. So large a misfit could hide weak couplings that matter, so the results are rough.", "All of one atom's couplings add up to: Mn +244 meV. In such a sum each counts as positive where it favours this order. In the model, parallel spins lie 333 meV per spin above this order, with the structure held.", "Cooled in UppASD, the model ends in a spiral or canted state, 1.4 meV per spin below this order. That gain is 1.1% of the cooled state's energy. In that state the Mn–Mn pairs at 3.07 Å that are opposed in this order have a mean cosine of −0.87, and the Mn–Mn pairs at 4.20 Å that are parallel in this order have a mean cosine of +0.50. The gain is under twice what the fit misses its own energies by, so it doesn't show which state is really lower.", "In a classical Monte Carlo (UppASD) the cooled state orders at 310 K, against 953 K in mean field. Since that state isn't the collinear order that was calculated, neither of its temperatures is given as a value.", "The remaining notes are on the crystal's structure and ground state.", "Without a U, the gap in r²SCAN of a compound with moments on an open d shell can be several times too narrow."]}, "run_times": {"this_property": ["r²SCAN single point, 11 runs (spin-polarised): from 14 s to 64 s (both of those: 14 atoms, 30 k-points) on 4 vCPUs, summing to 6.4 min.", "r²SCAN single point, 9 runs (spin-polarised): from 6 s (14 atoms, 36 k-points) to 74 s (28 atoms, 18 k-points) on 16 vCPUs, summing to 3.3 min.", "UppASD, classical Heisenberg Monte Carlo temperature scan with the model's ground state (2 spins and 17 couplings per cell, supercells of some thousands of spins): 36 s on 16 vCPUs (AMD EPYC).", "Together these used 87 vCPU-minutes."]}}